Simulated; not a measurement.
{"formula": "RbFe(SeO4)2", "space_group": "P321", "property": "infrared spectrum", "method": {"name": "r²SCAN+U (U = 2.5 eV on Fe), from the harmonic vibrations at Γ and the Born charges, with those charges from Berry phases, and with the electronic permittivity in HSE06", "program": "dft", "known_error": "In our tests of r²SCAN on 200 measured infrared and Raman lines of 41 crystals, half of the frequencies were within 1.6% and nine in ten within 7%, soft ones worst, but no intensity was compared with a measurement; none of those tests was on a magnet."}, "notes": ["In our tests HSE06's electronic permittivity was 5% below the measured one in MnO, and 7 to 25% below PBEsol+U's in four oxides.", "By symmetry, the optical modes are 5A1, seen in Raman spectra alone; 6A2, seen in infrared spectra alone; and 11E, seen in both Raman and infrared spectra.", "Only a few kinds of bond are examined in naming a mode's motion, so it may also stretch others.", "The lines are at their harmonic, transverse frequencies, and a negative one is imaginary. Stability away from Γ wasn't calculated. Intensities are areas, averaged over directions and for a mole of the formula as it's written. A relative one has the largest as 100, and is null where symmetry forbids the line. Brackets give the direction of the field that is absorbed. Only the main shares of the kinetic energy are given.", "The remaining notes are on the crystal's structure and ground state.", "A real form can lie above another if it is made at high pressure or temperature. DFT can also misrank two forms, as r²SCAN puts rutile above anatase, and hcp Co above bcc.", "In our tests on oxides, the gap in r²SCAN with a U missed measured ones by 0.5 eV on average, and was about as often too wide as too narrow.", "r²SCAN+U can choose the wrong magnetic order, or give one to a crystal that really has none."], "caution": "Some of these results are doubtful; see the notes after them.", "structure": {"cell": {"a": 5.11, "c": 8.518}, "sites": [["Rb", "1a", 0, 0, 0], ["Fe", "1b", 0, 0, 0.5], ["Se", "2d", "1/3", "2/3", 0.2847], ["O", "2d", "1/3", "2/3", 0.095], ["O", "6g", 0.0699, 0.7384, 0.3478]], "relaxed_in": "r²SCAN+U (U = 2.5 eV on Fe)", "starting_structure": "a calculated one from the Materials Project"}, "values": {"infrared_active_lines": 17, "strongest_line_cm-1": null, "as_calculated_for_the_unstable_structure": {"strongest_line_cm-1": 833, "its_intensity_km_per_mol": 2037, "total_intensity_km_per_mol": 7579, "highest_polar_longitudinal_frequency_cm-1": 971, "lines": [{"frequency_cm-1": -64, "symmetry": "E (⊥ c)", "relative_intensity": 0, "raman_active": true, "kinetic_energy": "O 82%", "motion": "turns SeO₄ groups"}, {"frequency_cm-1": 69, "symmetry": "A2 (∥ c)", "relative_intensity": 3, "raman_active": false, "kinetic_energy": "Rb 78%"}, {"frequency_cm-1": 72, "symmetry": "E (⊥ c)", "relative_intensity": 0, "raman_active": true, "kinetic_energy": "Rb 74%"}, {"frequency_cm-1": 118, "symmetry": "E (⊥ c)", "relative_intensity": 7, "raman_active": true, "kinetic_energy": "O 65%, Se 31%", "motion": "shifts SeO₄ groups"}, {"frequency_cm-1": 161, "symmetry": "A2 (∥ c)", "relative_intensity": 0, "raman_active": false, "kinetic_energy": "O 87%", "motion": "turns SeO₄ groups"}, {"frequency_cm-1": 174, "symmetry": "A1", "relative_intensity": null, "raman_active": true, "kinetic_energy": "Se 54%, O 46%", "motion": "shifts SeO₄ groups"}, {"frequency_cm-1": 175, "symmetry": "E (⊥ c)", "relative_intensity": 2, "raman_active": true, "kinetic_energy": "O 89%", "motion": "turns SeO₄ groups"}, {"frequency_cm-1": 218, "symmetry": "E (⊥ c)", "relative_intensity": 49, "raman_active": true, "kinetic_energy": "Fe 62%, O 35%"}, {"frequency_cm-1": 229, "symmetry": "A1", "relative_intensity": null, "raman_active": true, "kinetic_energy": "O 85%, Se 15%", "motion": "turns SeO₄ groups"}, {"frequency_cm-1": 307, "symmetry": "E (⊥ c)", "relative_intensity": 9, "raman_active": true, "kinetic_energy": "O 96%", "motion": "bends SeO₄ groups"}, {"frequency_cm-1": 325, "symmetry": "A2 (∥ c)", "relative_intensity": 0, "raman_active": false, "kinetic_energy": "Fe 52%, Se 25%, O 23%"}, {"frequency_cm-1": 337, "symmetry": "E (⊥ c)", "relative_intensity": 4, "raman_active": true, "kinetic_energy": "O 94%", "motion": "bends SeO₄ groups"}, {"frequency_cm-1": 369, "symmetry": "A2 (∥ c)", "relative_intensity": 22, "raman_active": false, "kinetic_energy": "O 71%, Fe 22%", "motion": "bends SeO₄ groups"}, {"frequency_cm-1": 401, "symmetry": "A1", "relative_intensity": null, "raman_active": true, "kinetic_energy": "O 91%", "motion": "bends SeO₄ groups"}, {"frequency_cm-1": 413, "symmetry": "E (⊥ c)", "relative_intensity": 21, "raman_active": true, "kinetic_energy": "O 71%, Se 29%", "motion": "bends SeO₄ groups"}, {"frequency_cm-1": 435, "symmetry": "E (⊥ c)", "relative_intensity": 0, "raman_active": true, "kinetic_energy": "O 63%, Se 29%", "motion": "bends SeO₄ groups"}, {"frequency_cm-1": 801, "symmetry": "E (⊥ c)", "relative_intensity": 91, "raman_active": true, "kinetic_energy": "O 82%, Se 18%", "motion": "stretches Se–O antisymmetrically"}, {"frequency_cm-1": 833, "symmetry": "E (⊥ c)", "relative_intensity": 100, "raman_active": true, "kinetic_energy": "O 83%, Se 17%", "motion": "stretches Se–O antisymmetrically"}, {"frequency_cm-1": 870, "symmetry": "A2 (∥ c)", "relative_intensity": 35, "raman_active": false, "kinetic_energy": "O 94%", "motion": "stretches Se–O"}, {"frequency_cm-1": 897, "symmetry": "A1", "relative_intensity": null, "raman_active": true, "kinetic_energy": "O 100%", "motion": "stretches Se–O symmetrically"}, {"frequency_cm-1": 925, "symmetry": "A2 (∥ c)", "relative_intensity": 27, "raman_active": false, "kinetic_energy": "O 83%, Se 17%", "motion": "stretches Se–O"}, {"frequency_cm-1": 970, "symmetry": "A1", "relative_intensity": null, "raman_active": true, "kinetic_energy": "O 78%, Se 22%", "motion": "stretches Se–O antisymmetrically"}]}}, "ground_state": {"method": "r²SCAN+U", "program": "dft", "energy_above_hull_meV_per_atom": 48, "magnetic_order": "ferromagnetic", "kind_of_order_is_decided_in_this_method": false}, "notes_on_the_results": {"notes": ["The second strongest line, at 801 cm⁻¹, is 91% as strong as the strongest, so a small error could make them change places. No line or strength counts as a value, since the structure is unstable.", "The Born charges, as means over directions and each element's atoms, are 1.29 for Rb, 4.03 for Fe, 3.96 for Se and −1.65 for O. A line's dipole needn't follow from the mean Born charges, since their principal values run from −3.33 to −0.89 for O.", "An imaginary frequency means that in r²SCAN+U the crystal would distort along that vibration. Moving the atoms along the vibration at 64i cm⁻¹ would lower the space group to C2, or further, depending on how its components are combined.", "The remaining notes are on the crystal's structure and ground state.", "The crystal lies 48 meV per atom above another structure of this formula, one from Alexandria in space group R-3.", "The magnetic order is undecided, since the lowest states are too close to rank with confidence."]}, "run_times": {"this_property": ["r²SCAN+U finite-difference Γ-point phonons with their ground state (12 atoms, 108 k-points, spin-polarised): 2.0 min on 16 vCPUs (Intel Xeon).", "r²SCAN+U single point with Berry-phase polarisation (12 atoms, 144 k-points, spin-polarised): 41 s on 4 vCPUs (Intel Xeon).", "r²SCAN+U single point with Berry-phase polarisation, 12 runs (12 atoms, 144 k-points, spin-polarised): 12 to 27 s each on 16 vCPUs, summing to 3.6 min.", "HSE06 single point (12 atoms, 36 k-points, spin-polarised): 30 s on 16 vCPUs (Intel Xeon).", "HSE06 DFPT permittivity and Born charges with their ground state (12 atoms, 36 k-points, further k-points of its own for the field's response, spin-polarised): 2.5 min on 32 vCPUs (AMD EPYC).", "Together these used 3.0 vCPU-hours."]}}